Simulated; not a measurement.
{"formula": "Ti3P2S8", "space_group": "P-3m1", "property": "magnetic ground state among collinear orders", "method": {"name": "r²SCAN+rVV10", "program": "dft", "known_error": "On metals with no moment on V to Ni or in an f shell in our tests, it told rightly whether a magnet has a net moment or is an antiferromagnet in 4 of 7, gave moments to 7 of 18 that have no magnetic order, and made weak magnets' moments several times too large. Its competing phases and elements may have used any of our builds. Put on one zero, their energies agreed within 0.13 meV per atom in nine of ten, but about one magnetic run in fifty ended in another state."}, "notes": ["The moments are spins alone, and a site's is that within a sphere whose radius is about 0.4 of its atom's shortest bond.", "A label such as S1 counts that element's sites, in the structure's order.", "The polarisation is averaged over about 0.1 eV.", "Without a U, r²SCAN+rVV10 can turn an insulating sulfide or selenide with moments into a metal, as r²SCAN did GaV₄S₈ in our tests, though most such metals had no gap in HSE06 either.", "r²SCAN+rVV10 can give a metal moments that are too large, or that the real one lacks, and can choose the wrong order."], "caution": "Some of these results are doubtful; see the notes after them.", "values": {"magnetic_order": "ferromagnetic", "kind_of_order_is_decided_in_this_method": true, "net_moment_μB_per_formula_unit": 2.0, "magnetisation_T": 0.079, "site_moments_μB": {"Ti": 0.55, "S1": -0.04}, "spin_polarisation_at_fermi_level_percent": 99, "whole_band_gap_of_the_insulating_spin_eV": 1.11, "list_of_orders": [{"order": "parallel spins", "energy_meV_per_magnetic_atom": 0}, {"order": "spins opposed in none of the Ti–Ti pairs at 3.47 Å, none at 6.93 Å and all at 7.06 Å", "energy_meV_per_magnetic_atom": 9.7}, {"order": "spins opposed in 1/3 of the Ti–Ti pairs at 3.47 Å, 2/3 at 6.93 Å and none at 7.06 Å", "energy_meV_per_magnetic_atom": 17.7}, {"order": "spins opposed in 1/3 of the Ti–Ti pairs at 3.47 Å, 2/3 at 6.93 Å and all at 7.06 Å", "energy_meV_per_magnetic_atom": 19.9}]}, "structure": {"cell": {"a": 6.932, "c": 7.063}, "sites": [["Ti", "3e", 0.5, 0, 0], ["P", "2d", "1/3", "2/3", 0.3465], ["S", "2d", "1/3", "2/3", 0.8092], ["S", "6i", 0.1725, 0.8275, 0.2159]], "relaxed_in": "r²SCAN+rVV10", "starting_structure": "a calculated one from the Open Quantum Materials Database"}, "ground_state": {"method": "r²SCAN+rVV10", "program": "dft", "energy_above_hull_meV_per_atom": 128}, "notes_on_the_results": {"notes": ["By their coarse meshes of k-points, the list's energies can be several meV off.", "This is the lowest state found from nine collinear starts. The list's distances and energies, per Ti, are from rougher runs with fewer k-points, on the structure relaxed from parallel spins. With the two compared states relaxed and with the full k-points, the best other state lies 9.5 meV per Ti higher. The list leaves out further states, from +34 up.", "It is a half-metal, with its gap in the minority spin."]}}